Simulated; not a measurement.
{"formula": "Ti5MnCo6", "space_group": "Cmmm", "property": "magnetic moments under pressure", "method": {"name": "r²SCAN, from cells of slightly less and more volume with the shape and atoms relaxed, at 0 K", "program": "dft", "known_error": "In our tests of r²SCAN on three strongly magnetic metals, the net moment's fall with pressure was within 12% of the measured one in two of them, but three times too small in YFe₂, and in 29 crystals whose d ln m/d ln V was 1 or more, another meta-GGA found no magnetic order in half, and typically differed by a factor of two in the rest."}, "notes": ["The remaining notes are on the crystal's structure and ground state.", "r²SCAN puts the magnetic metals Cr, Fe and Co too low in energy beside many of their compounds, so one that has been made can seem unstable, most of all where that element is among its competing phases.", "r²SCAN can give a metal moments that are too large, or that the real one lacks, and can choose the wrong order."], "values": {"log_moment_slope_with_log_volume": 1.41, "hydrostatic_bulk_modulus_GPa": 162}, "structure": {"cell": {"a": 4.201, "b": 12.599, "c": 5.938}, "sites": [["Ti", "2a", 0, 0, 0], ["Ti", "4i", 0, 0.3328, 0], ["Ti", "4j", 0, 0.3376, 0.5], ["Mn", "2d", 0, 0, 0.5], ["Co", "4l", 0, 0.5, 0.2456], ["Co", "8n", 0, 0.1686, 0.2501]], "relaxed_in": "r²SCAN", "starting_structure": "a calculated one from the Alexandria database"}, "ground_state": {"method": "r²SCAN", "program": "dft", "energy_above_hull_meV_per_atom": 3, "magnetic_order": "ferromagnetic"}, "notes_on_the_results": {"notes": ["With 2% less and more volume (steps of 0.02 in ln V), and the shape and atoms relaxed, in the same magnetic order, the pressure changes by +3.39 and −3.10 GPa, which is a bulk modulus of 162 GPa. Each 1% of volume changes a by 0.33%, b by 0.33% and c by 0.34%.", "The integral of the spin density's size, which is 1.29 μB per atom, changes by −2.79% when squeezed and by +2.84% when stretched, so d ln m/d ln V is 1.41. The net moment changes by −0.028 and +0.022 μB per formula unit."]}, "run_times": {"this_property": ["r²SCAN relaxation in a fixed cell, 6 runs (12 atoms, 540 k-points, spin-polarised): from 18 s (1 step) to 54 s (3 steps) on 16 vCPUs, summing to 3.4 min."]}}